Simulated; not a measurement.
{"series": "Fluorite oxides with 2 Y on cation sites and 2 Ta on cation sites, in a cell of 32 formula units, as a (001) film at 0% strain", "what_changes": "the host", "about": "These values are gathered from the members' own records, and the series may have further members that aren't given here. A pair of members is compared in the methods that have both. The methods disagree on it if two put it in opposite orders, each by more than any stated margin, and it's otherwise too close to tell if one is within that margin. Signs are counted likewise. A percentage is null where the mean size is within the margin. Agreement between methods doesn't show that they're right.", "quantities": [{"quantity": "the monoclinic (P2₁/c) phase's energy over that of the polar phase in the film's named orientation, in meV per formula unit", "methods_and_checks": ["DFT, from structures that the learned potential PET-MAD proposed. Each semilocal functional has its own relaxations, and any other method is a single point on those of r²SCAN+rVV10. A film is a bulk cell, strained from its own composition's stress-free polar phase. This phase takes its lowest orientation on that plane in r²SCAN+rVV10, while the polar one that it's set against isn't turned. The other methods mostly keep that orientation, which needn't be their lowest. The nearest checks against measurements follow, for r²SCAN+rVV10. The tetragonal phase's energy over the monoclinic's at 0 K, against the heats of that change in hot HfO2 and ZrO2: 28% too high on 2 values (mark 30%); the change is 98% off. This missed our marks. Whether the dopants with which one lab found a high remanent polarisation (Y, La, Sr, Ba, Nd, Sm and Er) favour polar over monoclinic HfO2, at 6.25%, more than those with a low one (Al, Ga, In, Mg, Co and Ni): 42 of 42 pairs go the right way. This met our marks. The order within either group wasn't tested. Which way HfO2's phases move with more Y, Sr, Ba, Mg or Ce, against experiment: 5 of 6 go the right way. This met our marks. The wrong one is Mg's."], "members": [{"member": "Hf0.5Zr0.5O2", "r²SCAN+rVV10": -27.8, "r²SCAN": -41.4, "PBEsol": -44.4, "LDA": -33.3, "HSE06": -49.2}, {"member": "HfO2", "r²SCAN+rVV10": -31.7, "r²SCAN": -45.8, "PBEsol": -47.7, "LDA": -37.6, "HSE06": -51.0}, {"member": "ZrO2", "r²SCAN+rVV10": -24.7, "r²SCAN": -37.7, "PBEsol": -41.8, "LDA": -29.9, "HSE06": -47.4}], "agreement": {"margin": 2.0, "all methods": {"on_each_member's_sign": {"agree": 3, "disagree": 0}, "on_each_pair's_order": {"agree": 1, "disagree": 0, "too_close_to_tell": 2}}, "r²SCAN against r²SCAN+rVV10": {"on_each_member's_sign": {"agree": 3, "disagree": 0}, "on_each_pair's_order": {"agree": 3, "disagree": 0}, "mean_difference": -13.6, "mean_absolute_difference_as_percent_of_the_mean_size": 48.3, "mean_absolute_difference_in_changes_between_members_as_percent_of_their_mean_size": 15.7}, "PBEsol against r²SCAN+rVV10": {"on_each_member's_sign": {"agree": 3, "disagree": 0}, "on_each_pair's_order": {"agree": 3, "disagree": 0}, "mean_difference": -16.6, "mean_absolute_difference_as_percent_of_the_mean_size": 59.0, "mean_absolute_difference_in_changes_between_members_as_percent_of_their_mean_size": 15.7}, "LDA against r²SCAN+rVV10": {"on_each_member's_sign": {"agree": 3, "disagree": 0}, "on_each_pair's_order": {"agree": 3, "disagree": 0}, "mean_difference": -5.53, "mean_absolute_difference_as_percent_of_the_mean_size": 19.7, "mean_absolute_difference_in_changes_between_members_as_percent_of_their_mean_size": 10.0}, "HSE06 against r²SCAN+rVV10": {"on_each_member's_sign": {"agree": 3, "disagree": 0}, "on_each_pair's_order": {"agree": 1, "disagree": 0, "too_close_to_tell": 2}, "mean_difference": -21.1, "mean_absolute_difference_as_percent_of_the_mean_size": 75.3, "mean_absolute_difference_in_changes_between_members_as_percent_of_their_mean_size": 48.6}}}, {"quantity": "the tetragonal (P4₂/nmc) phase's energy over that of the polar phase in the film's named orientation, in meV per formula unit", "methods_and_checks": ["DFT, from structures that the learned potential PET-MAD proposed. Each semilocal functional has its own relaxations, and any other method is a single point on those of r²SCAN+rVV10. A film is a bulk cell, strained from its own composition's stress-free polar phase. This phase takes its lowest orientation on that plane in r²SCAN+rVV10, while the polar one that it's set against isn't turned. The other methods mostly keep that orientation, which needn't be their lowest. The nearest checks against measurements follow, for r²SCAN+rVV10. The tetragonal phase's energy over the monoclinic's at 0 K, against the heats of that change in hot HfO2 and ZrO2: 28% too high on 2 values (mark 30%); the change is 98% off. This missed our marks. Whether the dopants with which one lab found a high remanent polarisation (Y, La, Sr, Ba, Nd, Sm and Er) favour polar over monoclinic HfO2, at 6.25%, more than those with a low one (Al, Ga, In, Mg, Co and Ni): 42 of 42 pairs go the right way. This met our marks. The order within either group wasn't tested. Which way HfO2's phases move with more Y, Sr, Ba, Mg or Ce, against experiment: 5 of 6 go the right way. This met our marks. The wrong one is Mg's."], "members": [{"member": "Hf0.5Zr0.5O2", "r²SCAN+rVV10": 41.9, "r²SCAN": 40.7, "PBEsol": 41.7, "LDA": 36.0, "HSE06": 41.4}, {"member": "HfO2", "note": "Its own record lists a doubt. The cell that is listed as tetragonal is so only on average. It has distorted with the cell's own period, and only 64% of the Hf and Zr that could have eight bonds keep them. An undistorted tetragonal phase would lie higher.", "r²SCAN+rVV10": 60.6, "r²SCAN": 57.3, "PBEsol": 56.8, "LDA": 57.3, "HSE06": 54.5}, {"member": "ZrO2", "r²SCAN+rVV10": 22.0, "r²SCAN": 22.3, "PBEsol": 24.0, "LDA": 15.3, "HSE06": 25.0}], "agreement": {"margin": 2.0, "all methods": {"on_each_member's_sign": {"agree": 3, "disagree": 0}, "on_each_pair's_order": {"agree": 3, "disagree": 0}}, "r²SCAN against r²SCAN+rVV10": {"on_each_member's_sign": {"agree": 3, "disagree": 0}, "on_each_pair's_order": {"agree": 3, "disagree": 0}, "mean_difference": -1.4, "mean_absolute_difference_as_percent_of_the_mean_size": 3.9, "mean_absolute_difference_in_changes_between_members_as_percent_of_their_mean_size": 9.3}, "PBEsol against r²SCAN+rVV10": {"on_each_member's_sign": {"agree": 3, "disagree": 0}, "on_each_pair's_order": {"agree": 3, "disagree": 0}, "mean_difference": -0.667, "mean_absolute_difference_as_percent_of_the_mean_size": 4.8, "mean_absolute_difference_in_changes_between_members_as_percent_of_their_mean_size": 15.0}, "LDA against r²SCAN+rVV10": {"on_each_member's_sign": {"agree": 3, "disagree": 0}, "on_each_pair's_order": {"agree": 3, "disagree": 0}, "mean_difference": -5.3, "mean_absolute_difference_as_percent_of_the_mean_size": 12.8, "mean_absolute_difference_in_changes_between_members_as_percent_of_their_mean_size": 8.8}, "HSE06 against r²SCAN+rVV10": {"on_each_member's_sign": {"agree": 3, "disagree": 0}, "on_each_pair's_order": {"agree": 3, "disagree": 0}, "mean_difference": -1.2, "mean_absolute_difference_as_percent_of_the_mean_size": 7.7, "mean_absolute_difference_in_changes_between_members_as_percent_of_their_mean_size": 23.6}}}, {"quantity": "the best-oriented polar phase's energy over that of the polar phase in the film's named orientation, in meV per formula unit", "methods_and_checks": ["DFT, from structures that the learned potential PET-MAD proposed. Each semilocal functional has its own relaxations, and any other method is a single point on those of r²SCAN+rVV10. A film is a bulk cell, strained from its own composition's stress-free polar phase. This phase takes its lowest orientation on that plane in r²SCAN+rVV10, while the polar one that it's set against isn't turned. The other methods mostly keep that orientation, which needn't be their lowest. The nearest checks against measurements follow, for r²SCAN+rVV10. The tetragonal phase's energy over the monoclinic's at 0 K, against the heats of that change in hot HfO2 and ZrO2: 28% too high on 2 values (mark 30%); the change is 98% off. This missed our marks. Whether the dopants with which one lab found a high remanent polarisation (Y, La, Sr, Ba, Nd, Sm and Er) favour polar over monoclinic HfO2, at 6.25%, more than those with a low one (Al, Ga, In, Mg, Co and Ni): 42 of 42 pairs go the right way. This met our marks. The order within either group wasn't tested. Which way HfO2's phases move with more Y, Sr, Ba, Mg or Ce, against experiment: 5 of 6 go the right way. This met our marks. The wrong one is Mg's."], "members": [{"member": "Hf0.5Zr0.5O2", "r²SCAN+rVV10": 0.0, "r²SCAN": 0.0, "PBEsol": 0.0, "LDA": 0.0, "HSE06": 0.0}, {"member": "HfO2", "r²SCAN+rVV10": 0.0, "r²SCAN": 0.0, "PBEsol": 0.0, "LDA": 0.0, "HSE06": 0.0}, {"member": "ZrO2", "r²SCAN+rVV10": 0.0, "r²SCAN": 0.0, "PBEsol": 0.0, "LDA": 0.0, "HSE06": 0.0}], "agreement": {"margin": 2.0, "all methods": {"on_each_member's_sign": {"agree": 0, "disagree": 0, "too_close_to_tell": 3}, "on_each_pair's_order": {"agree": 0, "disagree": 0, "too_close_to_tell": 3}}, "r²SCAN against r²SCAN+rVV10": {"on_each_member's_sign": {"agree": 0, "disagree": 0, "too_close_to_tell": 3}, "on_each_pair's_order": {"agree": 0, "disagree": 0, "too_close_to_tell": 3}, "mean_difference": 0.0, "mean_absolute_difference_as_percent_of_the_mean_size": null, "mean_absolute_difference_in_changes_between_members_as_percent_of_their_mean_size": null}, "PBEsol against r²SCAN+rVV10": {"on_each_member's_sign": {"agree": 0, "disagree": 0, "too_close_to_tell": 3}, "on_each_pair's_order": {"agree": 0, "disagree": 0, "too_close_to_tell": 3}, "mean_difference": 0.0, "mean_absolute_difference_as_percent_of_the_mean_size": null, "mean_absolute_difference_in_changes_between_members_as_percent_of_their_mean_size": null}, "LDA against r²SCAN+rVV10": {"on_each_member's_sign": {"agree": 0, "disagree": 0, "too_close_to_tell": 3}, "on_each_pair's_order": {"agree": 0, "disagree": 0, "too_close_to_tell": 3}, "mean_difference": 0.0, "mean_absolute_difference_as_percent_of_the_mean_size": null, "mean_absolute_difference_in_changes_between_members_as_percent_of_their_mean_size": null}, "HSE06 against r²SCAN+rVV10": {"on_each_member's_sign": {"agree": 0, "disagree": 0, "too_close_to_tell": 3}, "on_each_pair's_order": {"agree": 0, "disagree": 0, "too_close_to_tell": 3}, "mean_difference": 0.0, "mean_absolute_difference_as_percent_of_the_mean_size": null, "mean_absolute_difference_in_changes_between_members_as_percent_of_their_mean_size": null}}}, {"quantity": "the polar phase's gap, in eV", "methods_and_checks": ["DFT, from structures that the learned potential PET-MAD proposed. Each semilocal functional has its own relaxations, and any other method is a single point on those of r²SCAN+rVV10. A film is a bulk cell, strained from its own composition's stress-free polar phase. The gap counts a defect's level. The nearest checks against measurements follow. The HSE06 gap, against a film of Hf0.5Zr0.5O2: 6% too high on 1 value (mark 10%). This met our marks."], "members": [{"member": "Hf0.5Zr0.5O2", "r²SCAN+rVV10": 4.19, "r²SCAN": 4.19, "PBEsol": 3.69, "LDA": 3.69, "HSE06": 5.33}, {"member": "HfO2", "r²SCAN+rVV10": 4.23, "r²SCAN": 4.24, "PBEsol": 3.73, "LDA": 3.73, "HSE06": 5.39}, {"member": "ZrO2", "r²SCAN+rVV10": 4.15, "r²SCAN": 4.16, "PBEsol": 3.64, "LDA": 3.65, "HSE06": 5.27}], "agreement": {"margin": 0.03, "all methods": {"on_each_member's_sign": {"agree": 3, "disagree": 0}, "on_each_pair's_order": {"agree": 2, "disagree": 0, "too_close_to_tell": 1}}, "r²SCAN against r²SCAN+rVV10": {"on_each_member's_sign": {"agree": 3, "disagree": 0}, "on_each_pair's_order": {"agree": 2, "disagree": 0, "too_close_to_tell": 1}, "mean_difference": 0.00667, "mean_absolute_difference_as_percent_of_the_mean_size": 0.2, "mean_absolute_difference_in_changes_between_members_as_percent_of_their_mean_size": 12.5}, "PBEsol against r²SCAN+rVV10": {"on_each_member's_sign": {"agree": 3, "disagree": 0}, "on_each_pair's_order": {"agree": 3, "disagree": 0}, "mean_difference": -0.503, "mean_absolute_difference_as_percent_of_the_mean_size": 12.0, "mean_absolute_difference_in_changes_between_members_as_percent_of_their_mean_size": 12.5}, "LDA against r²SCAN+rVV10": {"on_each_member's_sign": {"agree": 3, "disagree": 0}, "on_each_pair's_order": {"agree": 3, "disagree": 0}, "mean_difference": -0.5, "mean_absolute_difference_as_percent_of_the_mean_size": 11.9, "mean_absolute_difference_in_changes_between_members_as_percent_of_their_mean_size": 0.0}, "HSE06 against r²SCAN+rVV10": {"on_each_member's_sign": {"agree": 3, "disagree": 0}, "on_each_pair's_order": {"agree": 3, "disagree": 0}, "mean_difference": 1.14, "mean_absolute_difference_as_percent_of_the_mean_size": 27.2, "mean_absolute_difference_in_changes_between_members_as_percent_of_their_mean_size": 50.0}}}, {"quantity": "the barrier to uniform reversal by the tetragonal structure, in meV per formula unit", "methods_and_checks": ["DFT, from structures that the learned potential PET-MAD proposed. Each semilocal functional has its own relaxations, and any other method is a single point on those of r²SCAN+rVV10. A film is a bulk cell, strained from its own composition's stress-free polar phase. A barrier is its top over the starting state, so it leaves out the larger climb from any lower structure on the way. Barriers have no measured values. The nearest checks against measurements follow, for r²SCAN+rVV10. The steepest slope of a uniform reversal's energy against its polarisation, on the route where it's least, against the coercive fields along c of (111) HfO2 films with Ce, Y or Zr: 7.7 times as large on 5 values (mark 50%). This missed our marks. Films switch by nuclei and moving walls."], "members": [{"member": "Hf0.5Zr0.5O2", "r²SCAN+rVV10": 52.8, "r²SCAN": 51.1, "PBEsol": 51.1, "LDA": 49.8, "HSE06": 50.4}, {"member": "HfO2", "r²SCAN+rVV10": 72.2, "r²SCAN": 70.5, "PBEsol": 67.7, "LDA": 67.3, "HSE06": 67.8}, {"member": "ZrO2", "note": "Its own record lists a doubt. The free path reaches the same state as the route by the tetragonal structure over a lower top whose rows are also in step, so that band's barrier may be only an upper bound. The rest of the free path needn't be uniform, though.", "r²SCAN": 34.9, "PBEsol": 36.4, "LDA": 34.4, "HSE06": 35.1}]}, {"quantity": "the barrier to uniform reversal across the cation planes, in meV per formula unit", "methods_and_checks": ["DFT, from structures that the learned potential PET-MAD proposed. Each semilocal functional has its own relaxations, and any other method is a single point on those of r²SCAN+rVV10. A film is a bulk cell, strained from its own composition's stress-free polar phase. A barrier is its top over the starting state, so it leaves out the larger climb from any lower structure on the way. Barriers have no measured values. The nearest checks against measurements follow, for r²SCAN+rVV10. The steepest slope of a uniform reversal's energy against its polarisation, on the route where it's least, against the coercive fields along c of (111) HfO2 films with Ce, Y or Zr: 7.7 times as large on 5 values (mark 50%). This missed our marks. Films switch by nuclei and moving walls."], "members": [{"member": "Hf0.5Zr0.5O2", "r²SCAN+rVV10": 146.9, "r²SCAN": 160.0, "PBEsol": 150.1, "LDA": 146.8, "HSE06": 178.5}, {"member": "HfO2", "r²SCAN+rVV10": 162.6, "r²SCAN": 176.1, "PBEsol": 164.6, "LDA": 161.2, "HSE06": 192.6}, {"member": "ZrO2", "r²SCAN+rVV10": 129.4, "r²SCAN": 142.3, "PBEsol": 134.4, "LDA": 131.0, "HSE06": 163.4}], "agreement": {"margin": 2.0, "all methods": {"on_each_member's_sign": {"agree": 3, "disagree": 0}, "on_each_pair's_order": {"agree": 3, "disagree": 0}}, "r²SCAN against r²SCAN+rVV10": {"on_each_member's_sign": {"agree": 3, "disagree": 0}, "on_each_pair's_order": {"agree": 3, "disagree": 0}, "mean_difference": 13.2, "mean_absolute_difference_as_percent_of_the_mean_size": 9.0, "mean_absolute_difference_in_changes_between_members_as_percent_of_their_mean_size": 1.8}, "PBEsol against r²SCAN+rVV10": {"on_each_member's_sign": {"agree": 3, "disagree": 0}, "on_each_pair's_order": {"agree": 3, "disagree": 0}, "mean_difference": 3.4, "mean_absolute_difference_as_percent_of_the_mean_size": 2.3, "mean_absolute_difference_in_changes_between_members_as_percent_of_their_mean_size": 9.0}, "LDA against r²SCAN+rVV10": {"on_each_member's_sign": {"agree": 3, "disagree": 0}, "on_each_pair's_order": {"agree": 3, "disagree": 0}, "mean_difference": 0.0333, "mean_absolute_difference_as_percent_of_the_mean_size": 0.7, "mean_absolute_difference_in_changes_between_members_as_percent_of_their_mean_size": 9.0}, "HSE06 against r²SCAN+rVV10": {"on_each_member's_sign": {"agree": 3, "disagree": 0}, "on_each_pair's_order": {"agree": 3, "disagree": 0}, "mean_difference": 31.9, "mean_absolute_difference_as_percent_of_the_mean_size": 21.8, "mean_absolute_difference_in_changes_between_members_as_percent_of_their_mean_size": 12.0}}}, {"quantity": "the barrier on the lowest free path found, in meV per formula unit", "methods_and_checks": ["DFT, from structures that the learned potential PET-MAD proposed. Each semilocal functional has its own relaxations, and any other method is a single point on those of r²SCAN+rVV10. A film is a bulk cell, strained from its own composition's stress-free polar phase. A barrier is its top over the starting state, so it leaves out the larger climb from any lower structure on the way. On a free path the rows of atoms needn't reverse in step, so its barrier depends on the cell's size. The main method is r²SCAN+rVV10. The other methods have only the saddle that is highest in the main one. Barriers have no measured values. The nearest checks against measurements follow, for r²SCAN+rVV10. The steepest slope of a uniform reversal's energy against its polarisation, on the route where it's least, against the coercive fields along c of (111) HfO2 films with Ce, Y or Zr: 7.7 times as large on 5 values (mark 50%). This missed our marks. Films switch by nuclei and moving walls."], "members": [{"member": "Hf0.5Zr0.5O2", "r²SCAN+rVV10": 36.8, "r²SCAN": 37.3, "PBEsol": 33.5, "LDA": 35.9, "HSE06": 39.7}, {"member": "HfO2", "r²SCAN+rVV10": 37.7, "r²SCAN": 39.0, "PBEsol": 35.8, "LDA": 36.9, "HSE06": 40.9}, {"member": "ZrO2", "note": "Its rows are in step at its top.", "r²SCAN+rVV10": 32.3, "r²SCAN": 31.1, "PBEsol": 32.5, "LDA": 29.5, "HSE06": 31.3}], "agreement": {"margin": 2.0, "all methods": {"on_each_member's_sign": {"agree": 3, "disagree": 0}, "on_each_pair's_order": {"agree": 1, "disagree": 0, "too_close_to_tell": 2}}, "r²SCAN against r²SCAN+rVV10": {"on_each_member's_sign": {"agree": 3, "disagree": 0}, "on_each_pair's_order": {"agree": 2, "disagree": 0, "too_close_to_tell": 1}, "mean_difference": 0.2, "mean_absolute_difference_as_percent_of_the_mean_size": 2.8, "mean_absolute_difference_in_changes_between_members_as_percent_of_their_mean_size": 46.3}, "PBEsol against r²SCAN+rVV10": {"on_each_member's_sign": {"agree": 3, "disagree": 0}, "on_each_pair's_order": {"agree": 1, "disagree": 0, "too_close_to_tell": 2}, "mean_difference": -1.67, "mean_absolute_difference_as_percent_of_the_mean_size": 5.1, "mean_absolute_difference_in_changes_between_members_as_percent_of_their_mean_size": 64.8}, "LDA against r²SCAN+rVV10": {"on_each_member's_sign": {"agree": 3, "disagree": 0}, "on_each_pair's_order": {"agree": 2, "disagree": 0, "too_close_to_tell": 1}, "mean_difference": -1.5, "mean_absolute_difference_as_percent_of_the_mean_size": 4.2, "mean_absolute_difference_in_changes_between_members_as_percent_of_their_mean_size": 37.0}, "HSE06 against r²SCAN+rVV10": {"on_each_member's_sign": {"agree": 3, "disagree": 0}, "on_each_pair's_order": {"agree": 2, "disagree": 0, "too_close_to_tell": 1}, "mean_difference": 1.7, "mean_absolute_difference_as_percent_of_the_mean_size": 6.6, "mean_absolute_difference_in_changes_between_members_as_percent_of_their_mean_size": 77.8}}}, {"quantity": "the polarisation that reverses by the tetragonal structure, in μC/cm²", "methods_and_checks": ["DFT, from structures that the learned potential PET-MAD proposed. Each semilocal functional has its own relaxations, and any other method is a single point on those of r²SCAN+rVV10. A film is a bulk cell, strained from its own composition's stress-free polar phase. The nearest checks against measurements follow, for r²SCAN+rVV10. The polarisation by the tetragonal route, against spontaneous ones inferred from Y-doped HfO2 films: 12% off on 3 values (mark 20%). This met our marks. That polarisation, against √3 times the remanent one of (111) HfO2 films with Ce, Y or Zr: 2.1 times as large on 5 values (mark 20%); the changes are 46% off; 2 of 2 go the right way. This missed our marks. A remanent value counts only the part of a film that is polar and switches."], "members": [{"member": "Hf0.5Zr0.5O2", "r²SCAN+rVV10": 52.9, "r²SCAN": 50.8, "PBEsol": 53.5, "LDA": 55.7}, {"member": "HfO2", "r²SCAN+rVV10": 53.4, "r²SCAN": 51.2, "PBEsol": 53.7, "LDA": 56.1}, {"member": "ZrO2", "r²SCAN+rVV10": 52.8, "r²SCAN": 50.7, "PBEsol": 53.6, "LDA": 55.7}], "agreement": {"margin": 0.3, "all methods": {"on_each_member's_sign": {"agree": 3, "disagree": 0}, "on_each_pair's_order": {"agree": 0, "disagree": 0, "too_close_to_tell": 3}}, "r²SCAN against r²SCAN+rVV10": {"on_each_member's_sign": {"agree": 3, "disagree": 0}, "on_each_pair's_order": {"agree": 2, "disagree": 0, "too_close_to_tell": 1}, "mean_difference": -2.13, "mean_absolute_difference_as_percent_of_the_mean_size": 4.0, "mean_absolute_difference_in_changes_between_members_as_percent_of_their_mean_size": 16.7}, "PBEsol against r²SCAN+rVV10": {"on_each_member's_sign": {"agree": 3, "disagree": 0}, "on_each_pair's_order": {"agree": 0, "disagree": 0, "too_close_to_tell": 3}, "mean_difference": 0.567, "mean_absolute_difference_as_percent_of_the_mean_size": 1.1, "mean_absolute_difference_in_changes_between_members_as_percent_of_their_mean_size": 83.3}, "LDA against r²SCAN+rVV10": {"on_each_member's_sign": {"agree": 3, "disagree": 0}, "on_each_pair's_order": {"agree": 2, "disagree": 0, "too_close_to_tell": 1}, "mean_difference": 2.8, "mean_absolute_difference_as_percent_of_the_mean_size": 5.3, "mean_absolute_difference_in_changes_between_members_as_percent_of_their_mean_size": 33.3}}}, {"quantity": "the polarisation that reverses across the cation planes, in μC/cm²", "methods_and_checks": ["DFT, from structures that the learned potential PET-MAD proposed. Each semilocal functional has its own relaxations, and any other method is a single point on those of r²SCAN+rVV10. A film is a bulk cell, strained from its own composition's stress-free polar phase. The nearest checks against measurements follow, for r²SCAN+rVV10. The polarisation by the tetragonal route, against spontaneous ones inferred from Y-doped HfO2 films: 12% off on 3 values (mark 20%). This met our marks. That polarisation, against √3 times the remanent one of (111) HfO2 films with Ce, Y or Zr: 2.1 times as large on 5 values (mark 20%); the changes are 46% off; 2 of 2 go the right way. This missed our marks. A remanent value counts only the part of a film that is polar and switches."], "members": [{"member": "Hf0.5Zr0.5O2", "r²SCAN+rVV10": 67.6, "r²SCAN": 69.0, "PBEsol": 67.3, "LDA": 67.1}, {"member": "HfO2", "r²SCAN+rVV10": 68.1, "r²SCAN": 69.6, "PBEsol": 67.9, "LDA": 67.5}, {"member": "ZrO2", "r²SCAN+rVV10": 66.9, "r²SCAN": 68.4, "PBEsol": 66.7, "LDA": 66.5}], "agreement": {"margin": 0.3, "all methods": {"on_each_member's_sign": {"agree": 3, "disagree": 0}, "on_each_pair's_order": {"agree": 3, "disagree": 0}}, "r²SCAN against r²SCAN+rVV10": {"on_each_member's_sign": {"agree": 3, "disagree": 0}, "on_each_pair's_order": {"agree": 3, "disagree": 0}, "mean_difference": 1.47, "mean_absolute_difference_as_percent_of_the_mean_size": 2.2, "mean_absolute_difference_in_changes_between_members_as_percent_of_their_mean_size": 8.3}, "PBEsol against r²SCAN+rVV10": {"on_each_member's_sign": {"agree": 3, "disagree": 0}, "on_each_pair's_order": {"agree": 3, "disagree": 0}, "mean_difference": -0.233, "mean_absolute_difference_as_percent_of_the_mean_size": 0.3, "mean_absolute_difference_in_changes_between_members_as_percent_of_their_mean_size": 8.3}, "LDA against r²SCAN+rVV10": {"on_each_member's_sign": {"agree": 3, "disagree": 0}, "on_each_pair's_order": {"agree": 3, "disagree": 0}, "mean_difference": -0.5, "mean_absolute_difference_as_percent_of_the_mean_size": 0.7, "mean_absolute_difference_in_changes_between_members_as_percent_of_their_mean_size": 16.7}}}]}